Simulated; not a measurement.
{"formula": "GdSn3", "space_group": "Pm-3m", "property": "Bader charges", "method": {"name": "r²SCAN, with Bader's analysis of the density", "program": "our DFT code", "known_error": "In our tests on over 100 crystals, our DFT code's and VASP's mean charges of an element differed by 0.01 e in the median, and by about 0.3 e at most, in perchlorates, where our DFT code's match a calculation with all the electrons."}, "notes": ["A Bader charge is not an oxidation state: in a salt it's usually smaller, and in an alloy it also counts how the atoms share the space.", "Our own script averages the atoms' charges, and gives any maximum of the density on a bond between two like atoms of a non-metal or metalloid to those atoms.", "Electrons between the atoms, as in an electride, count as an atom's unless the density has a maximum there.", "The values leave out spin–orbit coupling.", "The remaining notes are on the crystal's structure and ground state.", "r²SCAN puts grey tin, the reference for Sn, about 0.1 eV per atom too far below white tin, the metal (against the real difference in Mehl et al., arXiv:2010.07168). So a metal's formation energy can be about 0.1 eV too high for each Sn atom, as our fit to measured intermetallics also finds, with a wide scatter. That changes its energy above the hull only where elemental Sn is a competing phase.", "r²SCAN can choose the wrong magnetic order in a metal."], "structure": {"cell": {"a": 4.704}, "sites": [["Gd", "1a", 0, 0, 0], ["Sn", "3c", 0, 0.5, 0.5]], "relaxed_in": "r²SCAN", "starting_structure": "a measured one from the Crystallography Open Database"}, "values": {"mean_charges_e": {"Gd": 1.41, "Sn": -0.47}, "mean_basin_volumes_Å3": {"Gd": 19.2, "Sn": 28.3}}, "ground_state": {"method": "r²SCAN", "program": "our DFT code", "energy_above_hull_meV_per_atom": 46, "magnetic_order": "antiferromagnetic"}, "run_times": {"this_property": ["Our DFT code, r²SCAN single point with Bader charges (8 atoms, 432 k-points, spin-polarised): 32 s on 4 vCPUs (AMD EPYC)."]}}